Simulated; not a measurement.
{"formula": "Au3Zn2Al2", "space_group": "C2/m", "property": "electric field gradients and quadrupole couplings", "method": {"name": "r²SCAN", "program": "dft", "known_error": "These runs use's own PAW data, which differ from the ground state's."}, "notes": ["The gradients are for atoms at rest. Vzz is the tensor's principal value of largest size. A coupling is the size of eQVzz/h, for the isotope's tabulated quadrupole moment Q (Stone, IAEA, INDC(NDS)-0833, 2021). A site's number counts its element's sites in the structure's order.", "Spin–orbit coupling is left out, which can move the gradients at and beside Au. In our tests it moved some heavy elements' by next to nothing, and Bi's in Bi₂Se₃ by over half."], "caution": "Some of these results are doubtful; see the notes after them.", "values": {"sites": {"Au1": {"Vzz_1e21_V_per_m2": 11.1, "asymmetry": 0.31, "Vzz_axis": "at 68° to its shortest bond (to Zn)", "isotope": "197Au", "quadrupole_coupling_size_MHz": 147, "highest_NQR_line_MHz": 74.5}, "Au2": {"Vzz_1e21_V_per_m2": -10.4, "asymmetry": 0.01, "Vzz_axis": "along its bonds to Al and Zn", "isotope": "197Au", "quadrupole_coupling_size_MHz": 137, "highest_NQR_line_MHz": 68.6}, "Zn": {"Vzz_1e21_V_per_m2": 3.8, "asymmetry": 0.62, "isotope": "67Zn", "quadrupole_coupling_size_MHz": 11.2, "highest_NQR_line_MHz": 3.15}, "Al": {"Vzz_1e21_V_per_m2": -1.22, "asymmetry": 0.52, "isotope": "27Al", "quadrupole_coupling_size_MHz": 4.33, "highest_NQR_line_MHz": 1.24}}}, "structure": {"cell": {"a": 7.953, "b": 4.141, "c": 7.937, "beta": 115.02}, "sites": [["Au", "2a", 0, 0, 0], ["Au", "4i", 0.262, 0, 0.724], ["Zn", "4i", 0.3664, 0, 0.1343], ["Al", "4i", 0.0976, 0, 0.3751]], "relaxed_in": "r²SCAN", "starting_structure": "a calculated one from the Alexandria database"}, "ground_state": {"method": "r²SCAN", "program": "dft", "energy_above_hull_meV_per_atom": 34, "magnetic_order": "none"}, "notes_on_the_results": {"notes": ["By Löwdin's projections in the DFT code, Au1's d orbitals hold 9.73 electrons, and dxy + dx²−y² − (dxz + dyz)/2 − dz² is +0.02, with z along the axis of Vzz; Au2's d orbitals hold 9.64 electrons, and dxy + dx²−y² − (dxz + dyz)/2 − dz² is +0.01, with z along the axis of Vzz. These counts move charge from anions to cations, so they compare only between sites with like neighbours, and to about 0.03 electron. A positive imbalance makes Vzz more positive, but uneven p orbitals, which aren't counted, often outweigh it.", "The gradient at Au1 and Au2 is less sure than the known error says. Those of linear gold(I) were 11 to 38% too small, and those of square-planar gold(III) up to 1.9 mm/s off, most of all where the measured one is near zero.", "At Zn and Al, a coarser mesh of k-points may change the gradient by up to a quarter, or by 0.04 × 10²¹ V/m² where it is small."]}, "run_times": {"this_property": ["r²SCAN single point with electric field gradients (7 atoms, 3,200 k-points): 67 s on 4 vCPUs (Intel Xeon).", "r²SCAN single point with electric field gradients on a coarser k-mesh as a check (7 atoms, 1,575 k-points): 33 s on 4 vCPUs (Intel Xeon).", "r²SCAN single point (7 atoms, 720 k-points): 25 s on 4 vCPUs (AMD EPYC).", "Together these used 8.3 vCPU-minutes."]}}